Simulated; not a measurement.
{"formula": "Sc2Mo3O12", "space_group": "Pbcn", "property": "electric field gradients and quadrupole couplings", "method": {"name": "r²SCAN", "program": "dft", "known_error": "In our tests on 74 crystals, 83 quadrupole couplings of various elements lay typically 10% from the measured ones, and within 25% four times in five, though small ones can be far off."}, "notes": ["The gradients are for atoms at rest. Vzz is the tensor's principal value of largest size. A coupling is the size of eQVzz/h, for the isotope's tabulated quadrupole moment Q (Stone, IAEA, INDC(NDS)-0833, 2021). A site's number counts its element's sites in the structure's order.", "The remaining notes are on the crystal's structure and ground state.", "In a wide-gap oxide of Ti, V, Nb, Ta, Mo or W, the gap in r²SCAN is typically 0 to 15% below the measured edge of absorption, by our tests."], "structure": {"cell": {"a": 13.301, "b": 9.594, "c": 9.684}, "sites": [["Sc", "8d", 0.1189, 0.2492, 0.0349], ["Mo", "4c", 0, 0.9756, 0.25], ["Mo", "8d", 0.1448, 0.3969, 0.3805], ["O", "8d", 0.0277, 0.3233, 0.4233], ["O", "8d", 0.0589, 0.1296, 0.8752], ["O", "8d", 0.091, 0.0827, 0.171], ["O", "8d", 0.1404, 0.4215, 0.9074], ["O", "8d", 0.1704, 0.3639, 0.205], ["O", "8d", 0.2389, 0.3227, 0.4856]], "relaxed_in": "r²SCAN", "starting_structure": "a calculated one from the Materials Project"}, "values": {"sites": {"Sc": {"Vzz_1e21_V_per_m2": 0.42, "asymmetry": 0.28, "Vzz_axis": "at 50° to its shortest bond (to O)", "isotope": "45Sc", "quadrupole_coupling_size_MHz": 2.25, "highest_NQR_line_MHz": 0.479}, "Mo1": {"Vzz_1e21_V_per_m2": 1.34, "asymmetry": 0.21, "isotope": "95Mo", "quadrupole_coupling_size_MHz": 0.714, "highest_NQR_line_MHz": 0.212}, "Mo2": {"Vzz_1e21_V_per_m2": 1.23, "asymmetry": 0.66, "isotope": "95Mo", "quadrupole_coupling_size_MHz": 0.654, "highest_NQR_line_MHz": 0.183}, "O1": {"Vzz_1e21_V_per_m2": 2.63, "asymmetry": 0.1, "isotope": "17O", "quadrupole_coupling_size_MHz": 1.63, "highest_NQR_line_MHz": 0.488}, "O2": {"Vzz_1e21_V_per_m2": 2.79, "asymmetry": 0.08, "isotope": "17O", "quadrupole_coupling_size_MHz": 1.73, "highest_NQR_line_MHz": 0.518}, "O3": {"Vzz_1e21_V_per_m2": 2.49, "asymmetry": 0.11, "isotope": "17O", "quadrupole_coupling_size_MHz": 1.54, "highest_NQR_line_MHz": 0.461}, "O4": {"Vzz_1e21_V_per_m2": 2.67, "asymmetry": 0.04, "isotope": "17O", "quadrupole_coupling_size_MHz": 1.66, "highest_NQR_line_MHz": 0.496}, "O5": {"Vzz_1e21_V_per_m2": 2.49, "asymmetry": 0.17, "isotope": "17O", "quadrupole_coupling_size_MHz": 1.54, "highest_NQR_line_MHz": 0.461}, "O6": {"Vzz_1e21_V_per_m2": 2.7, "asymmetry": 0.11, "isotope": "17O", "quadrupole_coupling_size_MHz": 1.67, "highest_NQR_line_MHz": 0.499}}}, "ground_state": {"method": "r²SCAN", "program": "dft", "energy_above_hull_meV_per_atom": 0, "magnetic_order": "none"}, "run_times": {"this_property": ["r²SCAN single point with electric field gradients (68 atoms, 36 k-points): 21 s on 16 vCPUs (AMD EPYC)."]}}